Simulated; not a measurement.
{"formula": "Li2SrZrCl8", "space_group": "P-1", "property": "electric field gradients and quadrupole couplings", "method": {"name": "r²SCAN+rVV10", "program": "dft", "known_error": "In our tests on 74 crystals, 83 quadrupole couplings of various elements lay typically 10% from the measured ones, and within 25% four times in five, though small ones can be far off."}, "notes": ["The gradients are for atoms at rest. Vzz is the tensor's principal value of largest size. A coupling is the size of eQVzz/h, for the isotope's tabulated quadrupole moment Q (Stone, IAEA, INDC(NDS)-0833, 2021). A site's number counts its element's sites in the structure's order.", "The remaining notes are on the crystal's structure and ground state.", "The gap of a halide in r²SCAN+rVV10 is typically 25 to 35% too narrow, by our tests."], "caution": "Some of these results are doubtful; see the notes after them.", "values": {"sites": {"Li": {"Vzz_1e21_V_per_m2": 0.091, "asymmetry": 0.35, "isotope": "7Li", "quadrupole_coupling_size_MHz": 0.088, "highest_NQR_line_MHz": 0.045}, "Sr": {"Vzz_1e21_V_per_m2": 6.44, "asymmetry": 0.86, "isotope": "87Sr", "quadrupole_coupling_size_MHz": 47.5, "highest_NQR_line_MHz": 7.42}, "Zr": {"Vzz_1e21_V_per_m2": 7.07, "asymmetry": 0.42, "isotope": "91Zr", "quadrupole_coupling_size_MHz": 30.1, "highest_NQR_line_MHz": 8.74}, "Cl1": {"Vzz_1e21_V_per_m2": -5.29, "asymmetry": 0.91, "Vzz_axis": "at 87° to its shortest bond (to Zr)", "isotope": "35Cl", "quadrupole_coupling_size_MHz": 10.5, "highest_NQR_line_MHz": 5.9}, "Cl2": {"Vzz_1e21_V_per_m2": 5.9, "asymmetry": 0.65, "Vzz_axis": "towards a neighbouring Zr", "isotope": "35Cl", "quadrupole_coupling_size_MHz": 11.7, "highest_NQR_line_MHz": 6.22}, "Cl3": {"Vzz_1e21_V_per_m2": 5.3, "asymmetry": 0.67, "Vzz_axis": "at 51° to its shortest bond (to Li)", "isotope": "35Cl", "quadrupole_coupling_size_MHz": 10.5, "highest_NQR_line_MHz": 5.62}, "Cl4": {"Vzz_1e21_V_per_m2": -1.83, "asymmetry": 0.98, "isotope": "35Cl", "quadrupole_coupling_size_MHz": 3.61, "highest_NQR_line_MHz": 2.07}}}, "structure": {"cell": {"a": 6.272, "b": 6.487, "c": 8.269, "alpha": 70.07, "beta": 89.78, "gamma": 80.09}, "sites": [["Li", "2i", 0.4662, 0.3487, 0.1839], ["Sr", "1a", 0, 0, 0], ["Zr", "1b", 0, 0, 0.5], ["Cl", "2i", 0.1294, 0.2225, 0.655], ["Cl", "2i", 0.0982, 0.2611, 0.2158], ["Cl", "2i", 0.3586, 0.7651, 0.5388], ["Cl", "2i", 0.4191, 0.7335, 0.0595]], "relaxed_in": "r²SCAN+rVV10", "starting_structure": "a calculated one from the Alexandria database"}, "ground_state": {"method": "r²SCAN+rVV10", "program": "dft", "energy_above_hull_meV_per_atom": 63, "magnetic_order": "none"}, "notes_on_the_results": {"notes": ["By Löwdin's projections, Cl1's p orbital along the axis of Vzz holds 1.86 electrons, and the two across it 1.77 each on average; Cl2's p orbital along the axis of Vzz holds 1.76 electrons, and the two across it 1.86 each on average; Cl3's p orbital along the axis of Vzz holds 1.76 electrons, and the two across it 1.86 each on average. These counts move charge from anions to cations, so they compare only between sites with like neighbours, and to about 0.03 electron. In our tests an imbalance of under 0.2 electron followed the gradient poorly.", "Where the asymmetry is near 1, Vzz's sign and axis say little."]}, "run_times": {"this_property": ["r²SCAN+rVV10 single point with electric field gradients (12 atoms, 144 k-points): 14 s on 16 vCPUs (Intel Xeon).", "r²SCAN+rVV10 single point (12 atoms, 144 k-points): 17 s on 16 vCPUs (Intel Xeon).", "Together these used 8.3 vCPU-minutes."]}}